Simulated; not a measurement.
{"formula": "Ca2YbSb2", "space_group": "P-3m1", "property": "refractive index and optical absorption", "method": {"name": "r²SCAN+rVV10 by independent particles, moved to HSE06's gap, without excitons, local fields, phonons or spin–orbit coupling", "program": "dft", "known_error": "We have no test on compounds of ytterbium, and in our tests on 54 other crystals with direct gaps over 1.2 eV, it missed the refractive index measured below the gap by 3% on average."}, "notes": ["The onsets share the error of HSE06's gap. In our tests on two compounds of divalent ytterbium, HSE06's gap without spin–orbit coupling was 0.3 and 0.85 eV narrower than the measured one.", "HSE06 puts ytterbium's filled 4f levels too high, so a gap that starts from them is too narrow, and far too narrow with the coupling.", "The remaining notes are on the crystal's structure and ground state.", "r²SCAN binds trivalent Yb too weakly, by about 0.6 eV for each Yb atom beyond its usual error, and divalent YbCl₂ by 0.4, in our tests against measurement.", "r²SCAN puts ytterbium's filled 4f states too high, so the real gap may be much wider than r²SCAN's.", "With spin–orbit coupling a gap in r²SCAN+rVV10 is usually too narrow, so it needn't be nearer the real one than the gap without."], "caution": "Some of these results are doubtful; see the notes after them.", "values": {"refractive_index_at_long_wavelengths": 2.83, "electronic_permittivity": 8.03, "refractive_index_at_589_nm": 2.95, "refractive_index_at_589_nm_by_polarisation": {"across c": 3.01, "along c": 2.82}, "birefringence_at_long_wavelengths": 0.021, "birefringence_at_589_nm": 0.193, "abbe_number": null, "onset_of_direct_absorption_at_1_per_μm_eV": 1.69, "onset_above_band_gap_eV": 0.65, "onset_of_direct_absorption_at_10_per_μm_eV": 1.81, "direct_absorption_at_589_nm_per_μm": 15, "efficiency_of_an_ideal_solar_cell_0.5_μm_thick_by_direct_absorption_percent": 15.3}, "structure": {"cell": {"a": 5.091, "c": 7.269}, "sites": [["Ca", "2d", "1/3", "2/3", 0.3362], ["Yb", "1a", 0, 0, 0], ["Sb", "2d", "1/3", "2/3", 0.7833]], "relaxed_in": "r²SCAN+rVV10", "starting_structure": "a guess, made by putting other elements into another crystal's structure, and relaxing or resizing it with learned potentials"}, "ground_state": {"method": "r²SCAN+rVV10", "program": "dft", "energy_above_hull_meV_per_atom": 87, "magnetic_order": "none"}, "notes_on_the_results": {"notes": ["The shift to HSE06's gap, of 1.44 eV, is probably set by d or f levels. It would then be false for the other transitions, and this spectrum far from the real one.", "Every transition is moved up by 1.44 eV, which makes the least direct gap 1.69 eV, as in HSE06. The band gap in HSE06 is 1.04 eV, and without phonons nothing is absorbed between the two.", "The transition across r²SCAN+rVV10's least direct gap, at M, is weak: its Kane energy 2|p|²/m is 0.11 eV, as a mean over polarisations (0.15 across c and 0.03 along c). That is summed over the 7 transitions within about 0.03 eV of the lowest. The first transition at that point whose mean Kane energy is 1 eV or more lies 2.30 eV higher.", "The polarisations' onsets lie close together: their spread, from where one reaches 1 per μm to where all do, is 0.03 eV.", "Up to 9 eV, the mean ε₂, smoothed by 0.1 eV, has peaks of 4.6 at 2.0 eV, 17 at 4.2 eV and 11 at 6.0 eV.", "Light of 589 nm lies above the direct gap, so the index there is the real part of a complex one, which we haven't tested and which can change fast with the wavelength. The mean index doesn't rise from 656 nm to 486, where it is 3.39 and 2.57, so it has no Abbe number.", "Sunlight (AM1.5G) offers 46.1 mA/cm² above the band gap of 1.04 eV, of which a film 500 nm thick on a mirror, with no reflection at its front, absorbs 22.7 by direct transitions. With only the radiative loss of a perfect absorber with that gap, a film's efficiency would be 15.3%. With so indirect a gap a real film also absorbs with a phonon's help, as silicon does, and could be far more efficient. That is as uncertain as the absorption near the edge.", "The shift exceeds the gap that it corrects, so the strength of the absorption near the edge is uncertain. If p, d or f levels of Sb form a band edge, spin–orbit coupling mixes them, which can brighten a weak or forbidden transition, though not one that parity forbids. r²SCAN+rVV10 misplaces the f levels of Yb, so the transitions from or to them are unreliable.", "Spin–orbit coupling, which is left out, narrows the least direct gap by 0.33 eV, and may move the onsets by as much. A solar cell's efficiency could be far from this one.", "The remaining notes are on the crystal's structure and ground state.", "Spin–orbit coupling takes the ground state's density of states at the Fermi level from 0.00 to 4.69 per eV per atom."]}, "run_times": {"this_property": ["HSE06 single point with band energies (5 atoms, 108 k-points, bands at 2 k-points): 78 s on 16 vCPUs (Intel Xeon).", "r²SCAN+rVV10 single point with independent-particle optics (5 atoms, 240 k-points, 81 bands, k·p interpolation between the k-points): 40 s on 4 vCPUs (Intel Xeon).", "r²SCAN+rVV10 single point with independent-particle optics (5 atoms, 240 k-points, 1 k-point for the optics, 23 empty bands): 31 s on 4 vCPUs (Intel Xeon).", "Together these used 26 vCPU-minutes."]}}